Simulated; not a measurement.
{"property": "adsorption energy", "adsorbate": "TaCl5", "adsorbate_name": "tantalum pentachloride", "adsorbate_formula": "Cl5Ta", "surface": "bare RuAl(110)", "series": ["Adsorption of compounds of Ta on bare RuAl(110), changing the ligands", "Adsorption of the compounds MCl5 on bare RuAl(110), changing the central atom M", "Adsorption of TaCl5 on bare silicides and aluminides, changing the compound"], "definition": "The energy of the slab with one adsorbate, less those of the relaxed clean slab and the free adsorbate, so that a negative one means binding. It has no zero-point, thermal or spin–orbit term.", "method": "Plane-wave PAW DFT in our DFT code, with a dipole correction and Gaussian smearing of 0.2 eV, extrapolated to none. r²SCAN+rVV10 relaxed the slabs at a cutoff of 570 eV with a shifted 2×2 mesh, and their energies are single points with a Γ-centred 3×3 mesh. rev-vdW-DF2 and vdW-DF2 each relaxed the lowest structure and its references again, with no search of its own (so a looser form may be lower in it) and with the slab scaled to its own lattice, at 510 eV (570 for vdW-DF2). VASP 6.6.1 repeated the main single points at 600 eV, from two starts of the spins and with a free moment. Its slabs had real-space projectors, and each of their starts began with a rough run in RPBE. The free adsorbate is in a box, at Γ with 0.01 eV of smearing. Our DFT code's cutoffs are the middle of a smooth edge, and its single points have its search for lower electronic states. The slab's runs have no spin, though r²SCAN+rVV10 would lower the clean one's free energy at this smearing by 0.04 eV by making it magnetic, which is probably an artefact.", "slab": "The slab was cut from the bulk crystal, with 4 atomic layers. The lowest 2 are held at the bulk's places. Its cell has 32 Ru and 32 Al, and one adsorbate on one side, which is 1.00 per nm².", "search": "The learned potential PET-MAD with D3 and another learned potential proposed poses from 208 starts and 48 further moves. DFT took a few steps in 13 trials, and went on to relax 6. The search was for the whole molecule, and didn't look for its reactions, whose products may lie much lower. Starts were put in contact, so a barrier may lie between the gas and a structure here.", "known_errors": "Against 16 measured energies of NH₃ and small organic molecules on Cu, Ag, Au and Pt, r²SCAN+rVV10 failed our check. It missed them by 0.22 eV on average (31% of their mean), always binding too strongly, and changes between like cases by 0.22 eV (42%). The other methods' errors in the energies were 11% in rev-vdW-DF2, 34% in vdW-DF2 and 55% in RPBE (4 cases). None of those adsorbates had Cl or Ta. Against the RPA on its own structures, on Cu, Ru, Mo and TiN, r²SCAN+rVV10 bound molecules more strongly by 0.42 eV on average (44%, in 38 cases), and atoms and radicals by 0.45 eV (12%, in 17). rev-vdW-DF2 did so by 21% and 13%. In 70 random cases, two searches that were at least as thorough as this one differed by over 0.05 eV in five (by up to 1.2 eV, or about 50%), and in a sixth only one of them found a minimum with the molecule whole. So a lower structure is missed in a few per cent or more. In 25 cases, 1.3 to 2 times the area moved the energy by 0.02 eV on average (1%), and 0.19 at most. On ten metallic faces two more held layers moved CO's and O's energies by 0.06 eV on average (2%), and by 0.13 at most.", "adsorption_energy_eV": {"r²SCAN+rVV10": -3.54, "rev-vdW-DF2": -3.14, "vdW-DF2": -1.76, "r²SCAN+rVV10 in VASP": -3.54}, "agreement": "The 3 functionals agree on the sign. They span 1.78 eV, or 50% of r²SCAN+rVV10's value.", "lower_product_from_another_start": {"about": "So in r²SCAN+rVV10 the whole adsorbate is at best metastable. The barrier to this wasn't calculated and may be high, and other products may lie lower.", "binding": "It is split into Cl4Ta (bonded to the surface's Al and Ru) and Cl (bonded to the surface's Al and Ru). Within the adsorbate 1 Ta–Cl bond opened.", "energy_from_the_same_zero_eV": {"r²SCAN+rVV10": -4.18, "rev-vdW-DF2": -3.74, "vdW-DF2": -2.35}}, "log10_of_the_desorption_rate_per_s": {"about": "Only an estimate, which takes the binding energy for the barrier. Its prefactor of 1e16 per second is assumed, and could be off by two or three powers of ten. Each 0.1 eV of error in the energy is about another, and r²SCAN+rVV10 mostly binds too strongly, so the true rate is probably higher, and may lie outside the range. A reaction may come first.", "150 °C": {"r²SCAN+rVV10": -26, "range_over_the_functionals": [-26, -5]}, "300 °C": {"r²SCAN+rVV10": -15, "range_over_the_functionals": [-15, 1]}}, "in_r²SCAN+rVV10": {"geometry": {"about": "A bond here is a distance within 0.4 Å of the sum of two covalent radii, or 0.3 Å with H.", "binding": "Its Ta is bonded to 1 Al of the surface; 4 of its Cl are each bonded to 1 Ru of the surface.", "bonds_to_the_surface": {"adsorbate Ta (which had bonds to 5 Cl) to surface Al": {"ang": [2.62], "bond_index_ICOBI": [0.43]}, "adsorbate Cl (which had bonds to 1 Ta) to surface Ru": {"ang": [2.4, 2.4, 2.4, 2.4], "bond_index_ICOBI": [0.32, 0.32, 0.32, 0.32]}}, "height_of_its_lowest_Ta_over_the_outermost_Al_and_Ru_ang": 2.32, "its_most_changed_bonds_free_and_adsorbed_ang": {"Ta–Cl": [[2.267, 2.423], [2.267, 2.423], [2.319, 2.423], [2.319, 2.423]]}, "largest_move_in_the_slab_but_for_H_ang": {"Al": 0.29}, "shortest_distance_to_its_periodic_images_ang": 5.6}, "parts_of_the_energy_eV": {"straining_the_slab": 0.77, "straining_the_adsorbate": 2.17, "between_its_periodic_images_without_the_slab": 0.0, "joining_the_two_in_those_shapes": -6.48}, "rVV10's_term_within_the_whole_eV": -0.76, "bader_charges_e": {"net_on_the_adsorbate's_atoms": -0.83, "at_its_closest_bonds_before_and_after": {"adsorbate Ta (which had bonds to 5 Cl)": [2.56, 1.91], "surface Al": [1.72, 1.75], "adsorbate Cl (which had bonds to 1 Ta)": [-0.54, -0.55], "surface Ru": [-1.84, -1.5]}}, "dipole_of_the_free_adsorbate_debye": 0.01, "work_function_clean_and_covered_eV": [4.82, 5.55], "d_band_centre_of_the_clean_site_from_the_fermi_level_eV": {"Ru": -0.92}, "vibrations": {"about": "Harmonic and unscaled. The slab is fixed but for atoms bonded to the adsorbate (unless 6.5 or more times as heavy as their partner), so some modes are partly the slab's. The zero-point change is with all of it fixed. The adsorbed list has only modes with over 12% of their kinetic energy on the adsorbate, so it may lack the Al–Ta stretching against the surface, in which mostly the slab's lighter atom moves. Modes against the surface are rough, and those under 100 cm⁻¹ aren't listed.", "free_per_cm": [406, 405, 405, 365, 332, 188, 187, 167, 141, 141], "adsorbed_per_cm": [337, 294, 281, 279, 275, 271, 261, 261, 250, 151, 144, 137, 136, 117, 109], "change_of_zero_point_energy_on_adsorption_eV": 0.02}, "structure": {"about": "In Å, from the slab's nearest atom, with z along the outward normal.", "cell_ang": [[11.907, 0.0, 0.0], [-5.954, 8.42, 0.0], [0.0, 0.0, 27.0]], "adsorbate": ["Ta 1.52 -2.02 2.17", "Cl 1.53 -2.02 4.54", "Cl 3.22 -3.74 2.38", "Cl -0.17 -0.30 2.38", "Cl 3.22 -0.30 2.38", "Cl -0.17 -3.74 2.38"], "nearest_atoms_of_the_slab": ["Ru 0.00 0.00 0.00", "Ru 3.05 -4.04 0.00", "Ru 0.00 -4.04 0.00", "Ru 3.05 0.00 0.00", "Al 1.52 -2.02 -0.46", "Al -1.54 -2.02 -0.24", "Al 4.59 -2.02 -0.24", "Al 4.50 -6.23 -0.16", "Al 4.50 2.19 -0.16", "Ru -2.99 -4.15 -0.17", "Ru 6.04 0.11 -0.17", "Ru 6.04 -4.15 -0.18", "Ru -2.99 0.11 -0.18", "Al 1.53 2.09 -0.17", "Al 1.52 -6.13 -0.17"]}}, "as_the_other_functionals_relaxed_it": {"rev-vdW-DF2": {"lattice_longer_by_percent": 0.5, "bond_from_its_Ta_to_Al_ang": 2.63}, "vdW-DF2": {"lattice_longer_by_percent": 2.7, "bond_from_its_Ta_to_Al_ang": 2.75}}, "orbital_levels_from_the_vacuum_eV": {"about": "An empty level within 1.2 eV of the vacuum is left out.", "r²SCAN+rVV10": {"free_adsorbate": {"highest_filled": -8.12, "lowest_empty": -4.33}}}, "runs_below": "They are those on the slab with its adsorbate, and any that ran out of memory. The references' had like inputs, and are left out with their warnings. The first steps were stopped after six on purpose, which our DFT code can call a failure.", "run_times": ["relaxations with a learned potential, and not DFT (70 atoms): 21 s on one shared H100.", "search for poses with the learned potential PET-MAD-S 1.6.0 and D3 (70 atoms): 648 s on 16 vCPUs (AMD EPYC).", "r²SCAN+rVV10 first steps from several poses in our DFT code, 4 runs (70 atoms): 595 to 831 s each on 8 vCPUs (AMD EPYC, Intel Xeon).", "r²SCAN+rVV10 relaxation in our DFT code, 4 runs (70 atoms): 60 to 1,117 s each on 8 vCPUs (AMD EPYC, Intel Xeon).", "r²SCAN+rVV10 forces at displaced structures, for vibrations, in our DFT code (70 atoms): 2,857 s on 8 vCPUs (AMD EPYC).", "r²SCAN+rVV10 single point in our DFT code, 2 runs (70 atoms): 369 to 412 s each on 8 vCPUs (AMD EPYC).", "rev-vdW-DF2 relaxation in our DFT code, 2 runs (70 atoms): 92 to 153 s each on 8 vCPUs (AMD EPYC, Intel Xeon).", "rev-vdW-DF2 single point in our DFT code, 2 runs (70 atoms): 60 to 96 s each on 8 vCPUs (AMD EPYC, Intel Xeon).", "vdW-DF2 relaxation in our DFT code, 2 runs (70 atoms): 79 to 189 s each on 8 vCPUs (AMD EPYC, Intel Xeon).", "vdW-DF2 single point in our DFT code, 2 runs (70 atoms): 83 to 124 s each on 8 vCPUs (AMD EPYC, Intel Xeon)."]}